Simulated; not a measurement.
{"formula": "Ru", "space_group": "P6_3/mmc", "property": "relaxed structure and ground state", "method": {"name": "PBE", "program": "dft", "in_general": "The crystal is relaxed with density functional theory in a plane-wave PAW code, using PBE, a GGA functional, with spin. DFT starts from a learned potential's guess (PET-MAD or PET-OMat) where that lies near the starting structure, and from the starting structure too where the guess goes far. A few collinear magnetic orders are tried wherever a moment survives, and the relaxation keeps the starting symmetry unless such an order lowers it. All this is at 0 K, for perfectly ordered crystals, without zero-point energy, spin–orbit coupling, a Hubbard U or long-range dispersion forces."}, "structure": {"cell": {"a": 2.722, "c": 4.291}, "sites": [["Ru", "2c", "1/3", "2/3", 0.25]], "relaxed_in": "PBE", "starting_structure": "a measured one from the Crystallography Open Database", "before_relaxation": {"space_group": "P6_3/mmc", "cell": {"a": 2.706, "c": 4.282}, "sites": [["Ru", "2c", "1/3", "2/3", 0.25]]}}, "values": {"volume_Å3_per_atom": 13.77, "density_g_per_cm3": 12.19, "formation_energy_eV_per_atom": 0.0, "band_gap_eV": 0.0, "magnetic_order": "none"}, "measured": ["Measured at an unlisted temperature: a = 2.706 Å and c = 4.282 Å (Zapiski Vserossijskogo Mineralogicheskogo Obshchestva 127, 41, 1998; COD 9017842). The relaxed volume is 1.4% larger."], "notes_on_the_results": {"notes": ["Relaxed Ru: space group P6_3/mmc, 2 atoms in the primitive cell, 13.77 Å³ per atom, 12.19 g/cm³", "Neighbours: Ru has 12 Ru (6 at 2.66 and 6 at 2.72 Å) [anticuboctahedron].", "Formation energy: 0.000 eV per atom, from hcp Ru (space group P6_3/mmc).", "Magnetism: no moments. No lower state came from starting with parallel spins.", "Band gap (PBE): none, so it is a metal. The density of states at the Fermi level, averaged over about 0.1 eV, is 0.83 per eV per atom."]}, "run_times": {"this_calculation": ["PBE single point, 3 runs (2 atoms): from 1 s (486 k-points, spin-polarised) to 5 s (2,250 k-points, spin-polarised, light settings) on 4 vCPUs, summing to 7 s.", "PBE relaxation, 2 runs (2 atoms): 6 s (3,888 k-points, 5 steps) and 9 s (9,216 k-points, 4 steps) on 4 vCPUs (AMD EPYC).", "PBE single point with band energies (2 atoms, 1,764 k-points, bands at 502 k-points): 4 s on 4 vCPUs (Intel Xeon).", "Together these used 1.7 vCPU-minutes."]}}